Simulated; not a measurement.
{"formula": "SrSn(PO4)2", "space_group": "C2/c", "property": "point defect", "of": {"defect": "N on O's site", "site": ["O", "8f", 0.1584, 0.459, 0.3983]}, "method": {"name": "HSE06 supercell at one k-point, with the atoms held where r²SCAN left them after a search in PBEsol, and corrected for its size", "program": "VASP 6.6.1, with our DFT code for the band gap and the permittivities, and pydefect 0.10.1 for the correction"}, "notes": ["VASP then ran HSE06 on three of the defect's structures and on the perfect cell, with the atoms held. Those are the states that were stable in r²SCAN or might become so, and the hybrid hasn't tested any other charge. The valence-band top is the perfect cell's highest level, moved by r²SCAN's step from its k-point to the true top, and the gap of 5.8 eV is HSE06's by our DFT code. These values leave out spin–orbit coupling, which hardly changes the ground state's gap.", "Only the nearest neighbours are listed, so longer bonds may be left out.", "The remaining notes are on the crystal's structure and ground state.", "The gap in r²SCAN is typically 20 to 30% too narrow, by our tests."], "caution": "Some of these results are doubtful; see the notes after them.", "structure": {"cell": {"a": 16.746, "b": 5.24, "c": 8.133, "beta": 115.98}, "sites": [["Sr", "4e", 0, 0.6796, 0.25], ["Sn", "4c", 0.25, 0.25, 0], ["P", "8f", 0.1416, 0.2383, 0.258], ["O", "8f", 0.0513, 0.2801, 0.1012], ["O", "8f", 0.1416, 0.0197, 0.8544], ["O", "8f", 0.1584, 0.459, 0.3983], ["O", "8f", 0.2209, 0.2297, 0.2127]], "relaxed_in": "r²SCAN", "starting_structure": "a measured one from the Crystallography Open Database"}, "values": {"host_band_gap_eV": 5.83, "stable_charges": [1, 0, -1], "transition_levels": [{"charges": "+1/0", "above_valence_band_eV": 0.57, "below_conduction_band_eV": 5.26}, {"charges": "0/-1", "above_valence_band_eV": 2.65, "below_conduction_band_eV": 3.17}]}, "ground_state": {"method": "r²SCAN", "program": "our DFT code", "energy_above_hull_meV_per_atom": 0, "magnetic_order": "none"}, "notes_on_the_results": {"notes": ["Charges from +1 to −1 were calculated, in a supercell of 96 atoms whose images lie 9.7 Å apart. There, at one mean-value k-point, away from Γ, VASP relaxed twelve defect structures with PBEsol, and then, with r²SCAN, the best at each charge that the defect held. A relaxation stops, often at its first step in the second functional, once it is predicted to gain under 4 meV more in the first or 8 meV in the second, and that gain is counted. One that runs out of steps may have up to 50 meV left. The size correction (after Kumagai and Oba) uses a static permittivity of 6.5 to 9.5 by axis. Of three sites it is on the one that is lowest at a charge of −1, by 0.27 and 0.89 eV in PBEsol. Its other charges were started only there, and on another site its levels may differ. Of the four sites that O has, only three were calculated.", "As the Fermi level rises through the gap, the defect's charge goes from +1 to 0, then −1. (+1/0) lies 0.57 eV above the valence-band top and 5.26 eV below the conduction-band bottom. (0/−1) lies 2.65 eV above the valence-band top and 3.17 eV below the conduction-band bottom.", "Counting from the valence-band top, the study from r²SCAN's energies, in the same gap, has (+1/0) at 0.50 eV; (0/−1) at 2.74 eV.", "At a charge of −1, it has 1 P at 1.56 Å and 1 Sn at 1.98 Å, where O had 1 P at 1.56 Å and 1 Sn at 2.06 Å. At a charge of 0, with one unpaired electron and 77% of the atoms' spin on one N, it has 1 P at 1.64 Å and 1 Sn at 2.10 Å, where O had 1 P at 1.56 Å and 1 Sn at 2.06 Å. At a charge of +1, it has 1 P at 1.62 Å, 1 O at 1.73 Å and 1 Sn at 2.18 Å, where O had 1 P at 1.56 Å and 1 Sn at 2.06 Å, and one O atom has moved 1.0 Å towards the defect's site.", "In the study in r²SCAN, the last hole at a charge of +1 is bound hardly more deeply, if at all, than one that traps itself in the perfect crystal, which gains 0.99 eV with its self-interaction avoided. So it may belong or pass to the host, and that charge may not be stable. HSE06 often makes so wide a gap too narrow, by a few tenths of an eV or, in the widest, by over 2 eV, so levels may lie further from one edge or both than is given, and one just inside the true gap may be missed."], "on_the_method": {"known_error": "Only two deep acceptors' levels were checked, which were 0.06 and 0.13 eV deeper than measured."}}, "run_times": {"this_property": ["Our DFT code, r²SCAN single point (24 atoms, 36 k-points): 17 s on 4 vCPUs (AMD EPYC).", "Our DFT code, HSE06 single point (24 atoms, 16 k-points): 40 s on 16 vCPUs (AMD EPYC).", "Our DFT code, r²SCAN single point with band energies (24 atoms, 72 k-points, bands at 4 k-points): 8 s on 16 vCPUs (AMD EPYC).", "Our DFT code, r²SCAN DFPT Γ-point phonons, permittivity and Born charges with their ground state (24 atoms, 36 k-points, further k-points of its own for the field's response): 44 s on 16 vCPUs (AMD EPYC).", "pydefect, finite-size charge corrections, 13 runs: 2 to 10 s each on 4 vCPUs (Intel Xeon), summing to 47 s.", "Its runs, timed or not, include those on the perfect crystal, and the semilocal search for the defect's structures."]}}